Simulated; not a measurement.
{"formula": "PdSeO3", "space_group": "P2_1/m", "property": "point defect", "of": {"defect": "interstitial H"}, "method": {"name": "HSE06 supercell at one k-point, with the atoms held where r²SCAN+rVV10 left them after a search in PBEsol, and corrected for its size", "program": "VASP 6.6.1, with our DFT code for the band gap and the permittivities, and pydefect 0.10.1 for the correction", "known_error": "This sort of defect wasn't checked systematically, but donors' levels deeper than 0.1 eV were 0.3 eV from measured ones on average, and anion vacancies' 0.5 eV."}, "notes": ["Charges from +1 to −1 were calculated, in a supercell of 60 atoms whose images lie 9.9 Å apart. There, at one mean-value k-point, away from Γ, VASP relaxed eleven defect structures with PBEsol, and then, with r²SCAN+rVV10, the best at each charge that the defect held. A relaxation stops, often at its first step in the second functional, once it is predicted to gain under 4 meV more in the first or 8 meV in the second, and that gain is counted. One that runs out of steps may have up to 50 meV left. The size correction (after Kumagai and Oba) uses a static permittivity of 5.1 to 7.5 by axis.", "Only its likeliest places were calculated, so a lower one may have been missed. Only the nearest neighbours are listed, so longer bonds may be left out.", "In such a compound of Pd, HSE06's gap may be too wide as well as too narrow, and the levels' depths err with it.", "The remaining notes are on the crystal's structure and ground state.", "In our tests on compounds of Rh, Ir, Pd, Pt or Au with oxygen or a halogen, the gap in r²SCAN+rVV10 was typically 30 to 50% narrower than HSE06's, which may itself be too wide."], "caution": "Some of these results are doubtful; see the notes after them.", "structure": {"cell": {"a": 3.87, "b": 6.385, "c": 6.112, "beta": 96.4}, "sites": [["Pd", "2a", 0, 0, 0], ["Se", "2e", 0.4376, 0.25, 0.6696], ["O", "2e", 0.2926, 0.25, 0.9411], ["O", "4f", 0.2966, 0.5395, 0.2901]], "relaxed_in": "r²SCAN+rVV10", "starting_structure": "a measured one from the Crystallography Open Database"}, "values": {"host_band_gap_eV": 2.84, "stable_charges": [1, 0, -1], "transition_levels": [{"charges": "+1/0", "above_valence_band_eV": 1.2, "below_conduction_band_eV": 1.64}, {"charges": "0/-1", "above_valence_band_eV": 2.6, "below_conduction_band_eV": 0.24}]}, "ground_state": {"method": "r²SCAN+rVV10", "program": "our DFT code", "energy_above_hull_meV_per_atom": 5, "magnetic_order": "none"}, "notes_on_the_results": {"notes": ["VASP then ran HSE06 on four of the defect's structures and on the perfect cell, with the atoms held. Those are the states that were stable in r²SCAN or might become so, and the hybrid hasn't tested any other charge. The valence-band top is the perfect cell's highest level, moved by r²SCAN's step from its k-point to the true top, and the gap of 2.8 eV is HSE06's by our DFT code.", "As the Fermi level rises through the gap, the defect's charge goes from +1 to 0, then −1. (+1/0) lies 1.20 eV above the valence-band top and 1.64 eV below the conduction-band bottom. (0/−1) lies 2.60 eV above the valence-band top and 0.24 eV below the conduction-band bottom.", "Counting from the valence-band top, the study from r²SCAN+rVV10's energies, in the same gap, has (+1/0) at 1.16 eV; (0/−1) at 2.25 eV.", "At a charge of +1, it has 1 O at 1.00 Å. At a charge of 0, with one unpaired electron and 56% of the atoms' spin on one Se, it has 1 O at 0.99 Å, and one Se atom has moved 0.8 Å away from it. At a charge of −1, it has 1 O at 0.99 Å, and one Se atom has moved 1.0 Å away from it.", "At a charge of −1, HSE06 leaves a force of 0.7 eV/Å, net of any in the perfect cell, on an atom, so that state might gain up to some tenths of an eV by relaxing.", "In r²SCAN+rVV10 the lowest state at a charge of −1 came from the proton's own structure, and lies 0.66 eV below the best from the other starting structures. From +1 to that state the H stays bonded to O, and one Se–O bond lengthens from 2.10 to 2.86 Å."]}, "run_times": {"this_property": ["Our DFT code, r²SCAN single point, 2 runs (10 atoms): 4 s (60 k-points) and 9 s (240 k-points) on 4 vCPUs (Intel Xeon 6975P-C).", "Our DFT code, r²SCAN single point with band energies, 4 runs (10 atoms): from 6 s (60 k-points, bands at 29 k-points) to 31 s (60 k-points, bands at 144 k-points) on 4 vCPUs (Intel Xeon), summing to 61 s.", "Our DFT code, HSE06 single point with band energies (10 atoms, 112 k-points, bands at 3 k-points): 76 s on 16 vCPUs (AMD EPYC).", "Our DFT code, r²SCAN DFPT Γ-point phonons, permittivity and Born charges with their ground state (10 atoms, 108 k-points, further k-points of its own for the field's response): 64 s on 4 vCPUs (AMD EPYC 9R45).", "pydefect, finite-size charge corrections, 15 runs: 2 to 3 s each on 4 vCPUs, summing to 37 s.", "Its runs, timed or not, include those on the perfect crystal, and the semilocal search for the defect's structures."]}}